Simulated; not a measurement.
{"formula": "Eu(SCN)2", "space_group": "C2/c", "property": "phonon spectrum", "method": {"name": "harmonic phonons by finite displacements in r²SCAN", "program": "The DFT code for the forces and phonopy 4.13 for the interpolation, with our own scripts for the force constants and sums", "known_error": "In our tests of r²SCAN on magnetic insulators, mostly with a U, the highest optical frequency at Γ, without any longitudinal shift, was typically 1% from the measured one and at worst 35% (17 crystals), and the entropy, which lacks the spins' part, up to 22% too low (4)."}, "notes": ["The force constants are from frozen waves at 6 distinct wavevectors, on a superlattice that is at least 11 Å across.", "The LO–TO splitting is from Born charges and ε∞ found by perturbation theory with PBEsol+U, on the crystal as relaxed in PBEsol+U, with a U of 8.8 eV on Eu, so the longitudinal modes and the highest frequency are less sure than the rest.", "The optical frequencies at Γ are without the shift of the longitudinal modes.", "The sums over the modes are given whether or not the crystal survives to each temperature, and leave out anharmonicity, thermal expansion and the spins' part.", "An instability between the calculated wavevectors could be missed, as could a weak one to a uniform strain.", "The Debye temperature is that of a Debye spectrum with the same mean frequency, and can lie far from the usual one, which rests on the sound waves.", "The dispersion's lines are in the reciprocal axes of the conventional cell, and run from Γ up to the wave that doubles the primitive cell. A point with * is interpolated, which is least sure for the lowest branches, and can make a real mode imaginary. At ζ = 0 the longitudinal modes have their shift for that direction.", "Wavevectors q are in the reciprocal axes of the conventional cell.", "The remaining notes are on the crystal's structure and ground state.", "r²SCAN can make the volume of a compound of divalent Eu 5% too small.", "r²SCAN puts europium's filled 4f states too high, so the real gap may be much wider than r²SCAN's.", "r²SCAN can choose the wrong magnetic order, or give one to a crystal that really has none."], "values": {"has_imaginary_modes": false, "highest_frequency_cm-1": 2108, "optical_frequencies_at_gamma_cm-1": [43, 55, 64, 80, 81, 88, 109, 114, 118, 132, 143, 145, 151, 158, 159, 171, 178, 193, 199, 200, 204, 221, 242, 478, 480, 486, 486, 490, 491, 496, 499, 805, 807, 810, 811, 2062, 2067, 2070, 2074], "highest_longitudinal_frequency_at_gamma_cm-1": 2108, "frequencies_at_zone_boundary_cm-1": {"q = (0, 0, 1/2)": [34, 34, 46, 46, 67, 67, 77, 77, 90, 90, 114, 114, 139, 139, 147, 147, 164, 164, 172, 172, 198, 198, 205, 205, 238, 238, 480, 480, 487, 487, 491, 491, 497, 497, 806, 806, 811, 811, 2064, 2064, 2076, 2076], "q = (1/2, 1/2, 0)": [42, 50, 55, 59, 64, 77, 80, 86, 94, 97, 106, 122, 127, 132, 150, 158, 166, 168, 171, 173, 185, 198, 205, 206, 221, 238, 477, 479, 485, 486, 492, 493, 495, 496, 806, 807, 809, 811, 2064, 2066, 2069, 2100], "q = (1, 0, 0)": [44, 54, 68, 70, 74, 80, 81, 84, 90, 95, 119, 134, 138, 140, 149, 152, 155, 164, 169, 178, 180, 186, 208, 208, 218, 236, 474, 484, 485, 488, 491, 492, 495, 495, 805, 807, 809, 811, 2069, 2070, 2077, 2079], "q = (1/2, 1/2, 1/2)": [46, 52, 64, 67, 68, 70, 73, 80, 87, 97, 111, 119, 137, 139, 146, 158, 161, 166, 170, 178, 186, 196, 205, 208, 227, 229, 477, 482, 485, 487, 488, 494, 495, 496, 807, 807, 809, 810, 2064, 2068, 2073, 2093], "q = (1, 0, 1/2)": [59, 59, 71, 71, 79, 79, 81, 81, 82, 82, 129, 129, 138, 138, 147, 147, 163, 163, 177, 177, 181, 181, 210, 210, 226, 226, 478, 478, 487, 487, 491, 491, 495, 495, 806, 806, 810, 810, 2070, 2070, 2077, 2077]}, "dispersion_cm-1": {"(ζ, 0, 0)": {"ζ = 0": [0, 0, 0, 43, 56, 64, 80, 81, 88, 109, 118, 132, 143, 145, 151, 154, 158, 159, 171, 178, 193, 199, 200, 204, 221, 242, 479, 480, 486, 487, 490, 491, 496, 499, 805, 807, 810, 811, 2062, 2067, 2074, 2087], "ζ = 1/2*": [29, 43, 55, 57, 64, 69, 78, 78, 87, 99, 119, 137, 138, 147, 147, 151, 161, 163, 167, 177, 188, 196, 203, 204, 221, 239, 477, 481, 486, 488, 489, 492, 496, 497, 806, 806, 810, 810, 2064, 2068, 2075, 2085], "ζ = 1": [44, 54, 68, 70, 74, 80, 81, 84, 90, 95, 119, 134, 138, 140, 149, 152, 155, 164, 169, 178, 180, 186, 208, 208, 218, 236, 474, 484, 485, 488, 491, 492, 495, 495, 805, 807, 809, 811, 2069, 2070, 2077, 2079]}, "(0, ζ, 0)": {"ζ = 0": [0, 0, 0, 43, 55, 64, 80, 81, 88, 109, 114, 118, 132, 143, 151, 158, 159, 171, 178, 179, 193, 199, 200, 204, 221, 249, 478, 480, 486, 487, 491, 491, 496, 499, 806, 807, 810, 811, 2062, 2067, 2070, 2108], "ζ = 1/2*": [45, 59, 59, 60, 65, 74, 78, 84, 88, 94, 105, 124, 132, 138, 147, 155, 160, 165, 175, 180, 188, 193, 202, 208, 220, 239, 475, 483, 485, 487, 487, 494, 495, 496, 806, 808, 809, 810, 2064, 2065, 2074, 2098], "ζ = 1": [44, 54, 68, 70, 74, 80, 81, 84, 90, 95, 119, 134, 138, 140, 149, 152, 155, 164, 169, 178, 180, 186, 208, 208, 218, 236, 474, 484, 485, 488, 491, 492, 495, 495, 805, 807, 809, 811, 2069, 2070, 2077, 2079]}, "(0, 0, ζ)": {"ζ = 0": [0, 0, 0, 43, 58, 64, 80, 81, 88, 109, 115, 118, 132, 145, 151, 151, 158, 159, 171, 178, 194, 199, 204, 221, 231, 242, 479, 480, 486, 490, 491, 491, 496, 499, 805, 807, 810, 811, 2062, 2067, 2074, 2080], "ζ = 1/4*": [20, 25, 39, 42, 57, 66, 78, 82, 85, 105, 114, 115, 135, 145, 145, 150, 160, 163, 170, 175, 196, 198, 204, 213, 235, 240, 480, 480, 486, 489, 490, 491, 496, 498, 805, 806, 810, 811, 2063, 2066, 2074, 2079], "ζ = 1/2": [34, 34, 46, 46, 67, 67, 77, 77, 90, 90, 114, 114, 139, 139, 147, 147, 164, 164, 172, 172, 198, 198, 205, 205, 238, 238, 480, 480, 487, 487, 491, 491, 497, 497, 806, 806, 811, 811, 2064, 2064, 2076, 2076]}}, "density_of_states": {"bin_width_cm-1": 200, "percent_of_modes": [52, 10, 19, 0, 10, 0, 0, 0, 0, 0, 10]}, "mean_frequency_cm-1": 449, "mean_frequency_by_element_cm-1": {"Eu": 84, "C": 750, "N": 545, "S": 234}, "debye_temperature_of_the_mean_frequency_K": 862, "widest_gap_cm-1": 1251, "branch_groups": [{"branches": 26, "range_cm-1": [0, 249], "kinetic_energy_percent": {"S": 38, "N": 27, "Eu": 23, "C": 12}}, {"branches": 8, "range_cm-1": [474, 499], "kinetic_energy_percent": {"C": 72, "N": 23}}, {"branches": 4, "range_cm-1": [804, 811], "kinetic_energy_percent": {"S": 42, "N": 39, "C": 19}}, {"branches": 4, "range_cm-1": [2062, 2108], "kinetic_energy_percent": {"C": 62, "N": 38}}], "zero_point_energy_meV_per_atom": 83.5, "vibrational_free_energy_meV_per_atom": {"50 K": 83, "100 K": 79, "200 K": 64, "298 K": 41, "600 K": -66, "1000 K": -260}, "vibrational_entropy_J_per_K_mol_atoms": {"50 K": 3.6, "100 K": 9.8, "200 K": 19.4, "298 K": 26.4, "600 K": 40.6, "1000 K": 52.1}, "isochoric_heat_capacity_J_per_K_mol_atoms": {"50 K": 6.2, "100 K": 11.5, "200 K": 16.3, "298 K": 18.7, "600 K": 21.7, "1000 K": 23.3}, "isochoric_specific_heat_at_298_K_J_per_g_K": 0.487, "mean_on_site_force_constant_N_per_m": {"Eu": 81, "C": 740, "N": 565, "S": 228}, "rms_displacement_along_one_axis_at_298_K_Å": {"Eu": 0.114, "C": 0.122, "N": 0.137, "S": 0.155}, "rms_displacement_along_one_axis_at_0_K_Å": {"Eu": 0.04, "C": 0.066, "N": 0.073, "S": 0.067}, "rms_displacement_by_axis_at_298_K_Å": {"Eu": {"a": 0.122, "b": 0.108, "c": 0.111}, "C": {"a": 0.128, "b": 0.115, "c": 0.122}, "N": {"a": 0.152, "b": 0.124, "c": 0.132}, "S": {"a": 0.128, "b": 0.132, "c": 0.196}}}, "structure": {"cell": {"a": 9.819, "b": 6.549, "c": 8.029, "beta": 90.67}, "sites": [["Eu", "4e", 0, 0.0933, 0.25], ["C", "8f", 0.1178, 0.361, 0.8963], ["N", "8f", 0.0579, 0.2183, 0.9477], ["S", "8f", 0.2021, 0.4467, 0.3228]], "relaxed_in": "r²SCAN", "starting_structure": "a measured one from the Crystallography Open Database"}, "ground_state": {"method": "r²SCAN", "program": "dft", "energy_above_hull_meV_per_atom": 199, "magnetic_order": "ferromagnetic"}, "notes_on_the_results": {"notes": ["The zone's boundary is listed only where a wave doubles the cell. The softest mode there has 74% of its kinetic energy on Eu and 17% on S, and moves the atoms mostly along a. Eu moves furthest.", "The forces are those of its calculated ferromagnetic order at 0 K."]}, "run_times": {"this_property": ["r²SCAN single point, 98 runs (spin-polarised): from 26 s (14 atoms, 256 k-points) to 2.4 min (28 atoms, 128 k-points) on 16 vCPUs, summing to 2.3 h.", "PBEsol+U single point (14 atoms, 45 k-points, spin-polarised): 7 s on 4 vCPUs (AMD EPYC).", "PBEsol+U single point (14 atoms, 144 k-points, spin-polarised): 11 s on 16 vCPUs (Intel Xeon).", "PBEsol+U relaxation (14 atoms, 45 k-points, spin-polarised, 6 steps): 11 s on 16 vCPUs (AMD EPYC).", "PBEsol+U single point with band energies, 3 runs (14 atoms, 144 k-points, spin-polarised): from 11 s (bands at 11 k-points) to 17 s (bands at 106 k-points) on 16 vCPUs (AMD EPYC), summing to 43 s.", "PBEsol+U DFPT permittivity and Born charges with their ground state (14 atoms, 48 k-points, further k-points of its own for the field's response, spin-polarised): 27 s on 16 vCPUs (AMD EPYC).", "phonopy, phonon spectrum and thermal properties from given force constants (14 atoms): 5 s on 4 vCPUs (AMD EPYC).", "phonopy, phonon density of states from given force constants (14 atoms): 3 s on 4 vCPUs (AMD EPYC).", "phonopy, phonon dispersion from given force constants (14 atoms): 2 s on 4 vCPUs (AMD EPYC).", "Together these used 37 vCPU-hours."]}}